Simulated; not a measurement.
{"formula": "DyHBr2", "space_group": "R3m", "property": "band gap", "method": {"name": "HSE06, without phonons or spin–orbit coupling", "program": "our DFT code"}, "notes": ["HSE06's band edges were sought on its k-mesh, at points where the ground state's bands lie at or near their edges, and where its own levels pointed to a narrower gap. So a place that symmetry doesn't fix is usually taken from those bands, and is only rough.", "Real 4f levels can lie within the gap, and absorb light below it.", "Coordinates of k are in the reciprocal axes of the conventional cell.", "The remaining notes are on the crystal's structure and ground state.", "Dy is calculated as trivalent, with its 4f electrons held in the core, so their moment and levels are left out. Its PAW file is pslibrary's, regenerated with an added f projector that was set by agreement with VASP."], "values": {"band_gap_eV": 4.64, "gap_type": "indirect", "valence_top_at": "zone-boundary point k = (0, 0, 1.5)", "conduction_bottom_at": "near k = (0.16, 0, 0.02)", "least_direct_gap_eV": 4.67, "least_direct_gap_at": "zone-boundary point k = (0, 0, 1.5)"}, "structure": {"cell": {"a": 3.8, "c": 20.988}, "sites": [["Dy", "3a", 0, 0, 0], ["H", "3a", 0, 0, 0.3333], ["Br", "3a", 0, 0, 0.5758], ["Br", "3a", 0, 0, 0.7574]], "relaxed_in": "r²SCAN+rVV10", "starting_structure": "a calculated one from the Alexandria database"}, "ground_state": {"method": "r²SCAN+rVV10", "program": "our DFT code", "energy_above_hull_meV_per_atom": 0, "band_gap_eV": 4.08, "magnetic_order_without_4f_moments": "none"}, "notes_on_the_results": {"notes": ["The remaining notes are on the crystal's structure and ground state.", "The crystal's relaxation began in space group Cm with 4 atoms in the primitive cell, and ended within 0.03 Å of the higher symmetry of space group R3m."], "on_the_method": {"known_error": "In our tests on ten ionic halides to which it gave 4 to 6 eV, HSE06 was 1.1 to 2.6 eV narrower than the measured band gap."}}, "run_times": {"this_property": ["Our DFT code, HSE06 single point with band energies (4 atoms, 64 k-points, bands at 6 k-points): 51 s on 16 vCPUs (Intel Xeon)."]}}